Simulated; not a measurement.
{"formula": "In2AsP", "space_group": "I-42d", "property": "point defect", "of": {"defect": "In vacancy"}, "method": {"name": "r²SCAN+rVV10 supercell at one k-point, searched from several starting structures in PBEsol, corrected for its size, and set against HSE06's band edges", "program": "VASP 6.6.1, with our DFT code for the band edges and the permittivity, and pydefect 0.10.1 for the correction", "known_error": "This sort of defect wasn't checked systematically, but donors' levels deeper than 0.1 eV were 0.4 eV from measured ones on average, and anion vacancies' 0.6 eV; formation energies were 0.5 eV off for Schottky and Frenkel pairs, nearly all in halides, and a like calculation of neutral oxygen vacancies was 0.8 eV off."}, "notes": ["Charges from +1 to −3 were calculated, in a supercell of 48 atoms whose images lie 11.2 Å apart. There, at one mean-value k-point, away from Γ, VASP relaxed 22 defect structures with PBEsol, and then, with r²SCAN+rVV10, the best at each charge that the defect held. A relaxation stops, often at its first step in the second functional, once it is predicted to gain under 4 meV more in the first or 8 meV in the second, and that gain is counted. One that runs out of steps may have up to 50 meV left. The size correction (after Kumagai and Oba) uses a static permittivity of 13.9."], "caution": "Some of these results are doubtful; see the notes after them.", "structure": {"cell": {"a": 5.984, "c": 11.958}, "sites": [["In", "8d", 0.2606, 0.25, 0.125], ["As", "4a", 0, 0, 0], ["P", "4b", 0, 0, 0.5]], "relaxed_in": "r²SCAN+rVV10", "starting_structure": "a calculated one from the Alexandria database"}, "values": {"host_band_gap_eV": 0.91, "stable_charges": [1, -3], "further_charges_may_be_stable": true, "transition_levels": [{"charges": "+1/-3", "above_valence_band_eV": 0.75, "below_conduction_band_eV": 0.15}], "formation_energy_with_fermi_level_at_valence_band_top_eV": {"+1": 2.16, "0": 3.0, "-1": 3.87, "-2": 4.5, "-3": 5.17}, "formation_energy_with_fermi_level_in_mid_gap_eV": 2.62, "growth_for_these_energies": {"favours_the_defect": "most", "chemical_potentials_from_elements_at_0_K_eV": {"In": -0.7}, "in_equilibrium_with": ["elemental P", "solid InP from the Materials Project"]}, "opposite_growth": {"chemical_potentials_from_elements_at_0_K_eV": {"In": 0.0}, "in_equilibrium_with": ["elemental In"], "adds_to_formation_energy_eV": 0.71}, "capture_of_a_carrier": {"charge_before": -3, "captures": "hole", "zero_phonon_line_eV": 0.68, "relaxation_energy_eV": 0.08, "mean_phonon_energy_meV": null, "huang_rhys_factor": null, "classical_barrier_to_nonradiative_capture_eV": null, "emission_peak_if_radiative_eV": 0.59, "emission_width_at_300_K_eV": 0.15}}, "ground_state": {"method": "r²SCAN+rVV10", "program": "our DFT code", "energy_above_hull_meV_per_atom": 2, "magnetic_order": "none"}, "notes_on_the_results": {"notes": ["Aligned by the mean electrostatic potential, HSE06's valence-band top lies 0.18 eV below r²SCAN+rVV10's, and its conduction-band bottom 0.14 eV above r²SCAN+rVV10's, whose gap is 0.59 eV with the supercell's settings. Unless it is said below, a deep level stays put while those edges move, so its depth changes by that edge's shift.", "The level (+1/−3) takes more than one electron at once (negative U), and there the charge 0 lies 0.08 eV higher, −1 lies 0.20 eV higher and −2 lies 0.08 eV higher.", "At a charge of −3, its 2 nearest P (at first 2.55 Å away) move about 0.25 Å inwards, and its 2 nearest As (at first 2.63 Å away) move about 0.4 Å inwards. At a charge of +1, one P atom nearby moves 2.6 Å, into the empty site, and then has 1 P at 2.26 Å and 2 As at 2.40 Å.", "At a charge of −1 it or the atoms near it can rearrange, but the best such structure that was found misses being stable by 0.20 eV where it comes nearest: one As atom nearby moves 2.4 Å, into the empty site, and then has 2 P at 2.42 Å and 1 As at 2.61 Å.", "These energies put the crystal 2 meV per atom above its competing phases of other formulas, which is within the functional's error, so it is taken as level with them, which narrows the chemical potentials' range or fixes them.", "At a charge of −3 the defect can capture a hole from the valence-band top, which frees 0.68 eV. The atoms then move, by 1.9 amu^½ Å in mass-weighted distance, and give 0.08 eV to phonons, so the emission peaks at 0.59 eV. Of that relaxation, 0.03 eV is the correction for the cell's size, mostly for the ions' polarisation beyond it. The motion and its forces are only those within the cell. They relax too little within the cell for the phonons' energy to be told from noise, but by a classical estimate the band is 0.15 eV wide at half its height at 300 K. As it came, that energy is 16 meV, for a Huang–Rhys factor of 5.1, which is only for information. The two states' parabolas cross 1.1 eV up, which is the classical barrier to capture without light. Any error in HSE06's gap passes into these energies. This capture is at the level (−2/−3), 0.68 eV above the valence-band top and 0.23 eV below the conduction-band bottom. That isn't among the levels above, since the state at a charge of −2 misses being stable by 0.08 eV where it comes nearest. In that state, with one unpaired electron and 41% of the atoms' spin on one P and one As, its 2 nearest P (at first 2.55 Å away) move about 0.2 Å inwards, and its 2 nearest As (at first 2.63 Å away) move about 0.4 Å inwards. With so little relaxation the barrier can't be told from noise either. In our tests in GaN, this method's emission peaks were 0.15 to 0.9 eV too low.", "At a charge of −1 or above, the vacancy's holes can bond the anions around it in many ways. So further starting structures brought those anions together, or moved one towards the empty site. The most promising new structures, if any, were also relaxed in r²SCAN+rVV10, and count where it finds them clearly lower. A still lower one isn't ruled out. That near the conduction-band bottom, and at so high a charge, (+1/−3) may not lie in the gap at all, given the error of the correction for the cell's size.", "The size correction reaches 1.8 eV, so the energy at a charge of −3 is less sure. At a charge of +1 it has in effect become P on In's site beside a vacancy of P. No barrier to that change was calculated, so a plain vacancy may persist, with other levels. Only the nearest neighbours are listed, so longer bonds may be left out.", "The remaining notes are on the crystal's structure and ground state.", "At its size, the gap in r²SCAN+rVV10 is typically 20 to 40% too narrow, by our tests, and can be under half the real one."]}, "run_times": {"this_property": ["Our DFT code, r²SCAN single point, 2 runs (8 atoms): 8 s (75 k-points) and 11 s (200 k-points) on 4 vCPUs (AMD EPYC).", "Our DFT code, r²SCAN single point with band energies, 3 runs (8 atoms): from 8 s (147 k-points, bands at 3 k-points) to 22 s (147 k-points, bands at 70 k-points) on 4 vCPUs (AMD EPYC), summing to 42 s.", "Our DFT code, HSE06 single point (8 atoms, 75 k-points): 27 s on 16 vCPUs (AMD EPYC).", "Our DFT code, r²SCAN DFPT Γ-point phonons, permittivity and Born charges with their ground state (8 atoms, 200 k-points, further k-points of its own for the field's response): 44 s on 16 vCPUs (AMD EPYC).", "pydefect, finite-size charge corrections, 27 runs: 2 to 3 s each on 4 vCPUs, summing to 60 s.", "Its runs, timed or not, include those on the perfect crystal, and any on an element, but not those behind its hull of competing phases."]}}